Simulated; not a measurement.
{"formula": "NiRh2Sn6", "space_group": "P2_1/c", "property": "plasma frequency and Fermi velocity", "method": {"name": "r²SCAN", "program": "The DFT code and BoltzTraP2 26.3.1", "known_error": "In our tests on 28 metals, its plasma frequencies missed the measured ones by 13% in the median and were mostly too high, most of all in the magnets Fe and FeSn, at 1.7 and 2.6 times the measured."}, "notes": ["BoltzTraP2 interpolated the bands from 3220 irreducible k-points. The sums over the Fermi surface are at 300 K, without spin–orbit coupling. The plasma frequency is Drude's, unscreened. All electrons are taken to have one mean free path λ, which isn't calculated. Correlations that make electrons heavier are left out."], "structure": {"cell": {"a": 6.736, "b": 6.569, "c": 10.343, "beta": 126.85}, "sites": [["Ni", "2a", 0, 0, 0], ["Rh", "4e", 0.2236, 0.1667, 0.7408], ["Sn", "4e", 0.0843, 0.1619, 0.4236], ["Sn", "4e", 0.2937, 0.6622, 0.4426], ["Sn", "4e", 0.4119, 0.5333, 0.7752]], "relaxed_in": "r²SCAN", "starting_structure": "a calculated one from the Alexandria database"}, "values": {"plasma_frequency_eV": 3.12, "rms_fermi_velocity_1e5_m_per_s": 4.54, "resistivity_times_mean_free_path_1e-16_ohm_m2": 25.0, "lowest_plasma_frequency_eV": 2.6, "highest_plasma_frequency_eV": 3.85, "resistivity_times_mean_free_path_along_best_axis_1e-16_ohm_m2": 18.0, "resistivity_times_mean_free_path_along_worst_axis_1e-16_ohm_m2": 32.8}, "ground_state": {"method": "r²SCAN", "program": "dft", "energy_above_hull_meV_per_atom": 111, "magnetic_order": "none"}, "notes_on_the_results": {"notes": ["The plasma frequency is 3.85 eV at 13° from c, 2.77 at 13° from the normal to the bc plane and 2.60 along b, with a root mean square of 3.12. On their own k-mesh, these sums have 0.37 states per eV and atom at the Fermi level.", "The resistivity times λ is 18.0 × 10⁻¹⁶ Ω m² at 13° from c, 29.4 at 13° from the normal to the bc plane and 32.8 along b, with a harmonic mean of 25.0."]}, "run_times": {"this_property": ["r²SCAN single point with band energies, 13 runs (18 atoms, 120 k-points): from 25 s (bands at 63 k-points) to 3.9 min (bands at 580 k-points) on 16 vCPUs, summing to 20 min.", "BoltzTraP2, band interpolation and Boltzmann transport, 4 runs (18 atoms): from 2 s (10 bands, 63 irreducible k-points) to 10 s (10 bands, 1,161 irreducible k-points) on 4 vCPUs, summing to 19 s.", "BoltzTraP2, band interpolation and Boltzmann transport (18 atoms, 10 bands, 3,220 irreducible k-points): 25 s on 32 vCPUs (Intel Xeon).", "Together these used 5.5 vCPU-hours."]}}